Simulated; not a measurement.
{"formula": "CuGeSiP3", "space_group": "Cm", "property": "relaxed structure and formation energy", "method": {"name": "r²SCAN", "program": "dft", "known_error": "On compounds other than oxides and halides in our tests, it missed measured formation enthalpies by 0.06 eV per atom and volumes by 1.6% on average. Its competing phases and elements may have used any of our builds. Put on one zero, their energies agreed within 0.13 meV per atom in nine of ten, but about one magnetic run in fifty ended in another state."}, "notes": ["A learned potential took the relaxation's first steps, and DFT finished it. No distortion of lower symmetry was looked for, except any that an order of spins or orbitals brings, so the crystal may be unstable against one.", "The hull is built from a list of measured and predicted phases of these elements, in the same method. Most of those were relaxed by a learned potential and then loosely by DFT, which in a few left the potential's cell as it was.", "In our tests the cohesive energies of 22 transition metals missed by 0.4 eV per atom on average, and a compound carries its elements' errors in proportion.", "A label such as P1 counts that element's sites, in the structure's order.", "Our list of phases has no other structure of this formula, so none was compared."], "caution": "Some of these results are doubtful; see the notes after them.", "values": {"formation_energy_eV_per_atom": -0.202, "energy_above_hull_meV_per_atom": 7, "cohesive_energy_eV_per_atom": 3.97, "band_gap_eV": 0.0, "states_at_fermi_level_per_eV_per_atom": 0.04, "unenhanced_sommerfeld_coefficient_mJ_per_K2_per_mol_of_atoms": 0.09, "density_g_per_cm3": 3.85, "volume_Å3_per_atom": 18.47, "magnetic_order": "none", "dimensions_of_bonding": 3, "is_polar": true, "nearest_neighbours_Å": {"Si–P": 2.21, "Cu–P": 2.26, "Ge–P": 2.3}, "neighbours": {"Cu": "4 P at 2.26 Å [CuP₄ tetrahedron]", "Ge": "4 P (1 at 2.30, 1 at 2.35 and 2 at 2.36 Å) [GeP₄ tetrahedron, angles 104 to 111°]", "Si": "4 P (1 at 2.21, 1 at 2.26 and 2 at 2.31 Å) [SiP₄ tetrahedron]", "P1": "1 Cu at 2.26 Å, 2 Si at 2.31 Å and 1 Ge at 2.35 Å", "P2": "1 Si at 2.21 Å, 2 Cu at 2.26 Å and 1 Ge at 2.30 Å", "P3": "1 Cu at 2.26 Å, 1 Si at 2.26 Å and 2 Ge at 2.36 Å"}, "shortest_distances_of_other_pairs_Å": {"Ge–Si": 3.64, "Cu–Si": 3.67, "Cu–Ge": 3.69, "Cu–Cu": 3.73, "Ge–Ge": 3.73, "Si–Si": 3.73}, "lowest_mixture_of_other_formulas": [{"formula": "CuGe2P3", "space_group": "Cc", "share_of_atoms": 0.5, "formation_energy_eV_per_atom": -0.142, "structure_is_from": "Alexandria"}, {"formula": "CuSi2P3", "space_group": "Cc", "share_of_atoms": 0.5, "formation_energy_eV_per_atom": -0.275, "structure_is_from": "Alexandria"}], "energy_above_that_mixture_meV_per_atom": 7}, "structure": {"cell": {"a": 12.36, "b": 3.73, "c": 5.319, "beta": 115.37}, "sites": [["Cu", "2a", 0, 0, 0], ["Ge", "2a", 0.3354, 0, 0.3246], ["Si", "2a", 0.6616, 0, 0.6485], ["P", "2a", 0.1611, 0, 0.9029], ["P", "2a", 0.5031, 0, 0.2412], ["P", "2a", 0.8335, 0, 0.5943]], "relaxed_in": "r²SCAN", "before_relaxation": {"source": "a calculated one from the Open Quantum Materials Database", "space_group": "Cm", "cell": {"a": 12.438, "b": 3.751, "c": 5.357, "beta": 115.37}, "sites": [["Cu", "2a", 0, 0, 0], ["Ge", "2a", 0.3357, 0, 0.3235], ["Si", "2a", 0.6622, 0, 0.6488], ["P", "2a", 0.161, 0, 0.901], ["P", "2a", 0.5042, 0, 0.2419], ["P", "2a", 0.8335, 0, 0.5941]]}}, "notes_on_the_results": {"notes": ["The states at the Fermi level are averaged over about 0.1 eV. Its bands overlap so little that this average may be what gives it most of them, so they and the Sommerfeld coefficient are only rough.", "Through its 4 P, Cu shares corners with 2 Cu (Cu–P–Cu 112°), 5 Ge and 5 Si. Through its 4 P, Ge shares corners with 5 Cu, 2 Ge (Ge–P–Ge 104°) and 5 Si. Through its 4 P, Si shares corners with 5 Cu, 5 Ge and 2 Si (Si–P–Si 108°).", "The formation energy is relative to fcc Cu, diamond Ge, diamond Si and black P (measured enthalpies usually start from red P or else from white P, which lies higher).", "No moments survive from a start with parallel spins.", "It has no gap, as the valence and conduction bands overlap, by at least 0.07 eV.", "Its bands, in r²SCAN, touch or overlap only slightly, and that functional can close a real gap."]}, "run_times": {"relaxation_and_ground_state": ["The learned potential PET-MAD, first guess at the structure, which DFT may not use (6 atoms): 13 s on 4 vCPUs (AMD EPYC).", "r²SCAN single point, 3 runs (6 atoms): from 10 s (72 k-points, spin-polarised) to 18 s (320 k-points, spin-polarised, light settings) on 4 vCPUs (AMD EPYC), summing to 40 s.", "r²SCAN single point (6 atoms, 960 k-points): 12 s on 16 vCPUs (AMD EPYC).", "r²SCAN relaxation (6 atoms, 320 k-points, 5 steps): 8 s on 16 vCPUs (AMD EPYC).", "r²SCAN single point with band energies, 2 runs (6 atoms, 384 k-points): 14 s (bands at 524 k-points) and 21 s (bands at 1,743 k-points) on 16 vCPUs (AMD EPYC).", "r²SCAN single point with band energies (6 atoms, 384 k-points, bands at 38 k-points): 12 s on 4 vCPUs (AMD EPYC).", "Together these used 19 vCPU-minutes."]}}